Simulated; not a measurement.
{"formula": "ZrCr5P3", "space_group": "P2_1/m", "property": "optical response and colour of a metal", "method": {"name": "r²SCAN", "program": "dft", "known_error": "In our tests on 21 metals, its reflectance near 633 nm missed the measured one by 4 percentage points in the median, but by 19 to 28 in copper, TiN and AuAl₂, and in an earlier test by 38 in VN."}, "notes": ["The spectrum is that of independent particles, without local fields or spin–orbit coupling. The free electrons' damping isn't calculated, but taken as 0.1 eV. The transitions between bands are smeared by 0.1 eV, and their lifetimes, which would smooth peaks and dips, are left out.", "A reflectance is a flat surface's at normal incidence, and the colour is that of its mirror reflection in daylight. They and ε are means over polarisations. The film is free-standing and has that mean ε, and the sunlight is AM1.5G. The sphere is far smaller than the wavelength, and a value for a range is a mean over photon energy.", "These are the figures of the magnetic order that is given, and can change much with that order. The plasma energy and colour can be far off if the moments are false.", "The lowest plasmon is taken as the first energy at which ε₁ rises through zero with an ε₂ under 2, or under 5 if that zero is sharp. The strongest peak of energy loss can lie far higher. Over 8 eV ε₁ often grazes zero, so the plasmon can be many eV wide, and another zero could have counted. Its energy hasn't been tested against measurement.", "The remaining notes are on the crystal's structure and ground state.", "r²SCAN puts the magnetic metals Cr, Fe and Co too low in energy beside many of their compounds, so one that has been made can seem unstable, most of all where that element is among its competing phases.", "r²SCAN can give a metal moments that are too large, or that the real one lacks, and can choose the wrong order.", "r²SCAN's large moments on Cr made several metals' volumes over 5% too large in our tests."], "values": {"unscreened_plasma_energy_of_free_electrons_eV": 1.46, "least_unscreened_plasma_energy_over_polarisations_eV": 0.83, "polarisation_of_plasmon_and_onset": "in the direction in which the crystal conducts best", "lowest_plasmon_eV": 21.15, "interband_onset_eV": null, "reflectance_percent": {"450 nm": 51, "550 nm": 54, "633 nm": 56, "650 nm": 56}, "permittivity_at_633_nm": {"ε1": 2.6, "ε2": 25}, "interband_ε2": {"0.5 eV": 57, "0.75 eV": 46, "1 eV": 41, "1.25 eV": 35, "1.5 eV": 30, "2 eV": 25, "3 eV": 15, "5 eV": 9.5}, "colour_CIELAB": {"L*": 79, "a*": 1, "b*": 3, "C*": 3}, "sunlight_absorbed_by_an_opaque_piece_percent": 44, "daylight_through_a_10_nm_film_percent": 20, "width_of_hyperbolic_range_eV": 0.0, "absorption_of_a_small_sphere_in_water_um2_per_um3": {"400 to 700 nm": 13, "700 to 1350 nm": 3.9}, "mean_interband_ε2_from_800_to_2500_nm": 41}, "structure": {"cell": {"a": 7.07, "b": 3.633, "c": 9.468, "beta": 99.87}, "sites": [["Zr", "2e", 0.1941, 0.25, 0.2789], ["Cr", "2e", 0.088, 0.25, 0.5928], ["Cr", "2e", 0.3723, 0.25, 0.0057], ["Cr", "2e", 0.4598, 0.25, 0.5778], ["Cr", "2e", 0.6828, 0.25, 0.2258], ["Cr", "2e", 0.8633, 0.25, 0.9932], ["P", "2e", 0.087, 0.25, 0.8344], ["P", "2e", 0.5699, 0.25, 0.8275], ["P", "2e", 0.7632, 0.25, 0.492]], "relaxed_in": "r²SCAN", "starting_structure": "a measured one from the Crystallography Open Database"}, "ground_state": {"method": "r²SCAN", "program": "dft", "energy_above_hull_meV_per_atom": 6, "magnetic_order": "antiferromagnetic"}, "notes_on_the_results": {"notes": ["The free electrons' plasma energy is 1.46 eV (1.8 along b, 1.5 nearly perpendicular to the ab plane and 0.8 at 4° from a). The plasmon is given for light polarised in the direction in which the crystal conducts best. That polarisation's ε₁ first rises through zero at 0.32 eV, but with an ε₂ of 71 that is too damped to count as a plasmon. The lowest zero that is sharp, or has little loss, is the plasmon at 21.15 eV.", "For light polarised in the direction in which the crystal conducts best, the ε₂ of the transitions between bands is already over 1 at 0.3 eV, the lowest energy that is looked at, so no onset is given. A clear window, in which it stays under 1 just above the plasmon, is looked for only where the plasmon lies under 5 eV.", "At 633 nm, by axis, ε is −0.75 + 26i perpendicular to the bc plane, 4.0 + 27i along c and 4.6 + 24i along b. Depending on the polarisation, the reflectance runs from 54 to 58%, a contrast of 5 points by the unrounded values.", "The absorption of a small sphere of it in water has no strong, clear peak between 0.5 and 5 eV, but rises to 45 μm² per μm³ by 5 eV. The sphere's plasmon needs ε₁ near −3.5 and a small ε₂.", "From 1.93 eV to 3.66 eV, ε₁ is negative for one polarisation and positive for another, and that is the widest of several such stretches. But to count as hyperbolic it has to be larger in size than ε₂ in both, and no such range is 0.05 eV wide. Within that stretch it comes nearest at 3.28 eV, where ε is −2.4 + 14i along c and 1.9 + 13i perpendicular to the bc plane."]}, "run_times": {"this_property": ["r²SCAN single point with independent-particle optics (36 atoms, 196 k-points, 269 empty bands, spin-polarised): 6.9 h on 16 vCPUs (AMD EPYC)."]}}